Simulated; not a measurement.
{"formula": "Ca2Pd3O8", "space_group": "R-3m", "property": "band gap under pressure", "method": {"name": "r²SCAN, from cells of slightly less and more volume with the shape and atoms relaxed, at 0 K", "program": "dft", "known_error": "In our tests of r²SCAN on nine mostly stiff crystals without moments, the gap's dE/d ln V was on average 1.0 eV from the measured one and its dE/dP 7 meV per GPa, though a soft crystal's error per GPa can be many times that."}, "notes": ["The remaining notes are on the crystal's structure and ground state.", "In our tests on compounds of Rh, Ir, Pd, Pt or Au with oxygen or a halogen, the gap in r²SCAN was typically 30 to 50% narrower than HSE06's, which may itself be too wide."], "caution": "Some of these results are doubtful; see the notes after them.", "values": {"gap_slope_with_pressure_meV_per_GPa": -0.2, "gap_slope_with_log_volume_eV": 0.02, "least_direct_gap_slope_with_log_volume_eV": -0.19, "hydrostatic_bulk_modulus_GPa": 127}, "structure": {"cell": {"a": 6.118, "c": 15.475}, "sites": [["Ca", "6c", 0, 0, 0.3531], ["Pd", "9d", 0.5, 0, 0.5], ["O", "6c", 0, 0, 0.103], ["O", "18h", 0.1499, 0.8501, 0.2375]], "relaxed_in": "r²SCAN", "starting_structure": "a guess, made by putting other elements into another crystal's structure, and relaxing or resizing it with learned potentials"}, "ground_state": {"method": "r²SCAN", "program": "dft", "energy_above_hull_meV_per_atom": 0, "band_gap_eV": 1.21, "magnetic_order": "none"}, "notes_on_the_results": {"notes": ["With 2% less and more volume (steps of 0.02 in ln V), and the shape and atoms relaxed, the pressure changes by +2.66 and −2.43 GPa, which is a bulk modulus of 127 GPa. Each 1% of volume changes a by 0.27% and c by 0.46%.", "The r²SCAN gap changes by −1 meV when squeezed and by 0 meV when stretched, so dE/d ln V is 0.02 eV and dE/dP is −0.2 meV per GPa.", "The least direct gap changes by +3 meV when squeezed and by −5 meV when stretched, so its dE/d ln V is −0.19 eV and its dE/dP is 1.5 meV per GPa.", "A slope of under 1 eV in the volume is within the method's error, so even its sign is unsure.", "The remaining notes are on the crystal's structure and ground state.", "Learned potentials relaxed some other structures of this formula and put them higher, and DFT didn't calculate them, so one may still be lower."]}, "run_times": {"this_property": ["r²SCAN relaxation in a fixed cell, 5 runs (13 atoms, 6×6×6 k-mesh): from 6 s (1 step) to 9 s (4 steps) on 16 vCPUs (AMD EPYC), summing to 39 s.", "r²SCAN single point with band energies, 3 runs (13 atoms, 4×4×4 k-mesh, bands at 38 k-points): 12 s each on 4 vCPUs (AMD EPYC), summing to 36 s.", "Together these used 13 vCPU-minutes."]}}